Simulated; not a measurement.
{"material": "amorphous B₅₅La₃₆Si₉ oxynitride with 23% N", "family": "silicate glasses and oxynitrides", "design": {"base": "B", "second": "Si", "second_percent": 9, "third": "La", "third_percent": 36, "fourth": null, "fourth_percent": 0, "nitrogen": 23}, "nominal_atomic_percent": {"B": 23.05, "La": 15.09, "N": 13.36, "O": 44.72, "Si": 3.77}, "method": "One cell of this glass, which learned potentials quenched from the melt and DFT then relaxed. One cell's values scatter about the glass's. Springs kept the hot anions from pairing. So fast a quench leaves more disorder than a real glass has, and the composition may really crystallise or unmix. VASP then calculated the cells in r²SCAN+rVV10 at one k-point, without spin. A cell counts as relaxed if no force is over 0.15 eV/Å. A learned potential proposes how the ions follow a strain or a field, and directions in which it slides are pinned. That can leave one cell's modulus a fifth too high. The moduli are Voigt's averages, an upper bound. Neighbours are counted within 1.32 times the cation's usual distance to its three nearest anions, and their means are over the cations. The mean bond length averages each kind of bond's median. The formation energy is from the elements' crystals and molecules, whose runs had their own cutoff and k-meshes, with no correction. The electrons' responses are plain r²SCAN's. The spectrum is of independent electrons on a finer mesh, with the empty bands raised by HSE06's shift. Tauc's line is fitted where α is 30,000 to 200,000 per cm, and no gap is given where it ends well below the cells' lowest transitions. The index is at 633 nm, from ε∞ in a finite field, with that spectrum's dispersion.", "check_against_measurements": {"summary": "Against measurements on dense films and bulk glasses of oxides and oxynitrides, this method's mean error, and its root-mean-square error in a change, were: density 1% low and 5% (45 cases); Young's modulus 18% low and 21% (29 cases); index 1% high and 3% (34 cases); dielectric constant κ 3% low and 37% (76 cases); Tauc gap 13% low and 23% (31 cases, and 1 with no value). Over amorphous materials of all sorts, they were 1% high and 2% for 50 bond lengths, and 1% high and 13% for 53 coordination numbers. No formation energy or thermal conductivity was compared.", "properties": {"density": {"bar": "met", "least_change_taken_as_resolved": "12%"}, "Young's modulus": {"bar": "missed, with an error in a change of 21% (23% among films), against a bar of 11% and 64% for predicting no change", "least_change_taken_as_resolved": "26%"}, "refractive index": {"bar": "missed, with an error in a change of 4.1% among films, against a bar of 3.5% and 19% for predicting no change", "least_change_taken_as_resolved": "7%"}, "dielectric constant κ": {"bar": "missed, with an error in a change of 37% (45% among films), against a bar of 15% and 90% for predicting no change", "least_change_taken_as_resolved": "57%"}, "Tauc gap": {"bar": "missed, with an error in a change of 23%, against a bar of 9% and 39% for predicting no change", "least_change_taken_as_resolved": "26%"}, "mean bond length": {"bar": "missed, with an error in a change of 2.7% among films, against a bar of 2% and 22% for predicting no change", "least_change_taken_as_resolved": "4%"}, "mean coordination number": {"bar": "missed, with an error in a change of 13% (15% among films), against a bar of 10% and 69% for predicting no change", "least_change_taken_as_resolved": "17%"}}}, "atoms_in_the_cell": {"B": 23, "La": 14, "N": 13, "O": 44, "Si": 4}, "density_g_per_cm3": 4.322, "youngs_modulus_gpa": 72.187, "mean_coordination": 4.78, "mean_bond_length_angstrom": 2.08, "formation_energy_ev_per_atom": -2.661, "static_dielectric_constant": 12.51, "refractive_index": 1.874, "tauc_gap_ev": 4.683, "bulk_modulus_gpa": 72.703, "shear_modulus_gpa": 27.046, "electronic_dielectric_constant": 3.429, "hse06_gap_between_levels_at_gamma_ev": 4.726, "failures": [], "structure_from_the_learned_potential": {"cubic_cell_side_angstrom": 10.756, "positions_angstrom": {"B": [[9.178, 1.039, 3.388], [9.815, 0.862, 5.622], [0.66, 0.421, 3.802], [5.018, 6.452, 2.641], [5.345, 2.082, 1.204], [9.034, 7.36, 2.146], [3.081, 6.36, 1.13], [0.054, 3.529, 1.78], [1.964, 8.354, 0.489], [0.733, 9.809, 5.964], [4.885, 0.353, 7.103], [6.894, 0.335, 3.242], [4.56, 5.181, 10.669], [9.927, 9.591, 2.292], [5.187, 9.123, 8.337], [4.034, 4.125, 2.305], [1.752, 6.481, 5.793], [3.436, 8.518, 2.439], [8.084, 3.229, 9.325], [2.901, 9.844, 6.575], [0.241, 10.131, 10.755], [1.403, 3.168, 6.349], [10.584, 4.572, 7.78]], "La": [[7.577, 4.944, 1.357], [8.557, 1.146, 0.394], [2.623, 1.076, 1.072], [5.876, 8.732, 4.67], [9.194, 6.643, 4.916], [5.997, 8.5, 0.748], [1.835, 4.259, 9.986], [7.391, 2.702, 6.03], [1.129, 1.076, 8.147], [5.111, 6.288, 7.64], [5.222, 2.314, 9.236], [3.926, 1.821, 4.499], [1.151, 7.667, 8.356], [8.318, 9.26, 7.598]], "N": [[0.693, 3.438, 7.572], [0.269, 0.186, 5.222], [7.77, 1.989, 9.007], [3.52, 4.943, 0.983], [9.635, 8.408, 2.942], [10.238, 0.23, 2.888], [8.316, 4.51, 9.672], [9.917, 9.649, 0.806], [5.172, 5.036, 2.878], [4.338, 2.639, 2.023], [8.301, 7.431, 0.869], [2.178, 6.997, 0.188], [3.797, 7.125, 2.14]], "O": [[1.912, 6.09, 4.449], [6.727, 9.965, 2.549], [7.672, 6.785, 7.963], [7.953, 1.195, 2.764], [2.765, 6.545, 6.727], [4.072, 9.347, 3.241], [0.061, 9.413, 7.06], [2.032, 9.356, 5.627], [1.851, 0.836, 3.402], [5.734, 8.613, 7.188], [0.21, 0.641, 10.294], [5.552, 6.306, 5.331], [4.259, 4.609, 9.423], [0.212, 5.495, 8.71], [5.041, 0.886, 0.507], [9.171, 0.825, 6.783], [5.286, 1.598, 6.879], [7.705, 9.59, 10.101], [9.024, 6.106, 2.721], [6.129, 7.234, 2.797], [1.044, 3.782, 5.167], [5.653, 5.954, 0.062], [2.779, 2.027, 9.603], [6.27, 0.689, 4.393], [5.276, 3.593, 5.173], [2.596, 9.903, 7.867], [8.051, 8.537, 5.505], [4.804, 8.353, 9.349], [9.267, 1.7, 4.608], [0.48, 6.81, 6.176], [5.169, 10.549, 8.333], [9.75, 8.256, 9.248], [2.963, 3.958, 3.346], [7.493, 4.665, 4.518], [4.11, 10.438, 6.124], [1.084, 2.969, 1.044], [9.512, 3.241, 1.496], [2.354, 2.172, 6.34], [6.488, 2.731, 0.76], [9.303, 4.725, 7.154], [0.415, 4.465, 2.773], [2.453, 9.067, 1.576], [1.312, 9.297, 10.384], [6.703, 4.433, 7.54]], "Si": [[5.875, 4.938, 4.483], [8.938, 8.579, 10.606], [1.595, 4.599, 3.879], [8.025, 5.243, 8.149]]}}, "structure_relaxed_by_dft": {"cubic_cell_side_angstrom": 10.703, "positions_angstrom": {"B": [[9.182, 1.223, 3.39], [9.81, 0.875, 5.582], [0.657, 0.431, 3.769], [5.002, 6.441, 2.615], [5.3, 2.07, 1.191], [8.994, 7.345, 2.173], [3.029, 6.343, 1.138], [0.051, 3.475, 1.786], [1.905, 8.337, 0.51], [0.717, 9.694, 5.882], [4.86, 0.333, 7.036], [6.933, 0.448, 3.192], [4.517, 5.157, 10.619], [9.837, 9.586, 2.312], [5.115, 9.095, 8.32], [4.009, 4.105, 2.297], [1.743, 6.425, 5.793], [3.442, 8.513, 2.391], [8.084, 3.148, 9.291], [2.899, 9.7, 6.484], [0.183, 10.106, 10.675], [1.398, 3.129, 6.336], [10.517, 4.502, 7.744]], "La": [[7.553, 4.931, 1.375], [8.404, 1.069, 0.484], [2.608, 1.014, 1.039], [5.886, 8.72, 4.64], [9.153, 6.581, 4.922], [5.931, 8.54, 0.761], [1.808, 4.165, 9.936], [7.395, 2.699, 5.98], [1.147, 0.993, 8.079], [5.09, 6.258, 7.621], [5.233, 2.313, 9.161], [3.916, 1.811, 4.466], [1.142, 7.603, 8.356], [8.281, 9.236, 7.575]], "N": [[0.661, 3.357, 7.545], [0.279, 0.154, 5.181], [7.751, 1.907, 8.984], [3.474, 4.926, 0.985], [9.551, 8.408, 2.974], [10.139, 0.298, 2.882], [8.283, 4.434, 9.644], [9.86, 9.596, 0.822], [5.159, 5.026, 2.851], [4.298, 2.611, 2.02], [8.241, 7.391, 0.901], [2.126, 6.983, 0.194], [3.773, 7.113, 2.137]], "O": [[1.885, 6.08, 4.434], [6.896, 10.144, 2.309], [7.632, 6.735, 7.959], [7.909, 1.468, 2.887], [2.76, 6.481, 6.728], [4.211, 9.398, 3.021], [0.049, 9.3, 6.988], [2.022, 9.238, 5.528], [1.854, 0.827, 3.358], [5.687, 8.586, 7.174], [0.096, 0.65, 10.173], [5.521, 6.296, 5.305], [4.204, 4.583, 9.369], [0.21, 5.421, 8.676], [5.022, 0.867, 0.48], [9.091, 0.788, 6.702], [5.322, 1.555, 6.788], [7.647, 9.525, 10.036], [9.039, 6.076, 2.725], [6.115, 7.232, 2.79], [1.044, 3.769, 5.165], [5.615, 5.924, 0.06], [2.763, 1.967, 9.543], [6.248, 0.6, 4.354], [5.262, 3.575, 5.141], [2.596, 9.712, 7.781], [7.977, 8.457, 5.511], [4.74, 8.324, 9.339], [9.387, 1.848, 4.624], [0.466, 6.714, 6.196], [5.084, 10.521, 8.301], [9.718, 8.229, 9.226], [2.968, 3.946, 3.367], [7.469, 4.659, 4.498], [4.087, 10.364, 6.05], [1.08, 2.899, 1.051], [9.453, 3.203, 1.512], [2.375, 2.152, 6.319], [6.427, 2.739, 0.732], [9.233, 4.664, 7.115], [0.427, 4.423, 2.761], [2.37, 9.027, 1.627], [1.311, 9.318, 10.34], [6.643, 4.382, 7.534]], "Si": [[5.845, 4.929, 4.456], [8.879, 8.52, 10.576], [1.59, 4.578, 3.875], [7.977, 5.187, 8.145]]}}, "run_times": ["melt and quench on the learned potential PET-MAD-S 1.6 (with VASP's single points, to correct its pressure), 6 runs (98 to 102 atoms): 3,812 to 7,224 s each on 4 vCPUs (AMD EPYC, Intel Xeon).", "r²SCAN+rVV10 relaxation in VASP, 6 runs (98 to 102 atoms): 283 to 972 s each on 16 vCPUs (AMD EPYC, Intel Xeon).", "r²SCAN response to a field in VASP, 4 runs (98 to 102 atoms): 853 to 4,982 s each on 16 vCPUs (AMD EPYC, Intel Xeon).", "r²SCAN+rVV10 force constants in VASP, 4 runs (98 to 102 atoms): 808 to 1,060 s each on 16 vCPUs (AMD EPYC).", "r²SCAN+rVV10 elastic constants in VASP, 6 runs (98 to 102 atoms): 1,021 to 2,117 s each on 16 vCPUs (AMD EPYC, Intel Xeon).", "HSE06 levels in VASP, 4 runs (98 to 102 atoms): 138 to 253 s each on 16 vCPUs (AMD EPYC, Intel Xeon).", "r²SCAN optical spectrum in VASP, 4 runs (98 to 102 atoms): 511 to 1,601 s each on 16 vCPUs (AMD EPYC, Intel Xeon)."]}